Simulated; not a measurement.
{"formula": "MoCl3", "space_group": "P-31c", "property": "effective masses", "method": {"name": "r²SCAN+U+rVV10 without spin–orbit coupling or phonons, as the bare bands' conductivity masses, averaged over each edge's carriers at 300 K", "program": "The DFT code and BoltzTraP2 26.3.1"}, "notes": ["A carrier's mass is the harmonic mean over directions.", "The distance to the next band is the least at one k-point, among the states within 0.1 eV of the edge.", "The moments are held in their order, which a real crystal may have lost at 300 K. Another order, even of nearly the same energy, can halve or double a heavy mass.", "These masses can depend strongly on the U, and with the same U two codes differed by a quarter in one of our tests. Real carriers in such a crystal may hop as small polarons, which are left out.", "Coordinates of k are in the reciprocal axes of the conventional cell.", "The remaining notes are on the crystal's structure and ground state.", "r²SCAN+U+rVV10 can choose the wrong magnetic order, or give one to a crystal that really has none."], "caution": "Some of these results are doubtful; see the notes after them.", "structure": {"cell": {"a": 6.193, "c": 11.684}, "sites": [["Mo", "2a", 0, 0, 0.25], ["Mo", "2c", "1/3", "2/3", 0.25], ["Cl", "12i", 0.0106, 0.3335, 0.1293]], "relaxed_in": "r²SCAN+U+rVV10 (U = 2.7 eV on Mo)", "starting_structure": "a measured one from the Crystallography Open Database"}, "values": {"electron_mass_mₑ": 17, "electron_masses_by_direction_mₑ": {"in the ab plane": 13, "along c": 38}, "electron_density_of_states_mass_mₑ": 21, "effective_density_of_conduction_states_at_300_K_per_cm3": 2.4e+21, "conduction_bottom_at": "near k = (0.17, 0.17, 0.3)", "distance_to_the_next_conduction_band_of_its_spin_eV": 0.0, "hole_mass_mₑ": 5.7, "hole_masses_by_direction_mₑ": {"in the ab plane": 5.9, "along c": 5.3}, "hole_density_of_states_mass_mₑ": 12, "effective_density_of_valence_states_at_300_K_per_cm3": 1.1e+21, "valence_top_at": "near k = (0.5, 0, 0.33)", "distance_to_the_next_valence_band_of_its_spin_eV": 0.0}, "ground_state": {"method": "r²SCAN+U+rVV10", "program": "dft", "energy_above_hull_meV_per_atom": 0, "magnetic_order": "antiferromagnetic"}, "notes_on_the_results": {"notes": ["HSE06 puts the conduction bottom at H, so the electrons' masses may differ from these.", "The remaining notes are on the crystal's structure and ground state.", "Its volume ends 9% larger than in the measured structure from which it began, which is beyond the usual error.", "The crystal's relaxation began in space group C2/c with 16 atoms in the primitive cell, and ended within 0.03 Å of the higher symmetry of space group P-31c.", "The gap in r²SCAN+U+rVV10 may be too narrow, but a U on Mo or W can also open a gap in a crystal that is really a metal."], "on_the_method": {"known_error": "We have no test on magnets or on bands as narrow as its electrons' and holes', whose masses depend strongly on the functional and the U, and whose real carriers often hop as small polarons."}}, "run_times": {"this_property": ["r²SCAN+U+rVV10 single point with band energies, 6 runs (16 atoms, 108 k-points, spin-polarised): from 23 s (bands at 2 k-points) to 1.9 min (bands at 320 k-points) on 16 vCPUs (AMD EPYC), summing to 6.8 min.", "BoltzTraP2, band interpolation and Boltzmann transport (16 atoms, 24 bands, 556 irreducible k-points): 14 s on 4 vCPUs (AMD EPYC).", "Together these used 1.8 vCPU-hours."]}}